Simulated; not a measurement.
{"formula": "AgPdTe2", "space_group": "Pmma", "property": "optical response and colour of a metal", "method": {"name": "r²SCAN", "program": "dft", "known_error": "In our tests on 21 metals, its reflectance near 633 nm missed the measured one by 4 percentage points in the median, but by 19 to 28 in copper, TiN and AuAl₂, and in an earlier test by 38 in VN."}, "notes": ["The spectrum is that of independent particles, without local fields or spin–orbit coupling. The free electrons' damping isn't calculated, but taken as 0.1 eV. The transitions between bands are smeared by 0.1 eV, and their lifetimes, which would smooth peaks and dips, are left out.", "A reflectance is a flat surface's at normal incidence, and the colour is that of its mirror reflection in daylight. They and ε are means over polarisations. The film is free-standing and has that mean ε, and the sunlight is AM1.5G. The sphere is far smaller than the wavelength, and a value for a range is a mean over photon energy.", "r²SCAN puts the filled d bands of Ag too high, so any transitions from them begin too low, in a true metal by some tenths of an eV.", "The lowest plasmon is taken as the first energy at which ε₁ rises through zero with an ε₂ under 2, or under 5 if that zero is sharp. The strongest peak of energy loss can lie far higher. Over 8 eV ε₁ often grazes zero, so the plasmon can be many eV wide, and another zero could have counted. Its energy hasn't been tested against measurement."], "structure": {"cell": {"a": 5.806, "b": 4.276, "c": 7.571}, "sites": [["Ag", "2a", 0, 0, 0], ["Pd", "2d", 0, 0.5, 0.5], ["Te", "2e", 0.25, 0, 0.3541], ["Te", "2f", 0.25, 0.5, 0.8122]], "relaxed_in": "r²SCAN", "starting_structure": "a calculated one from the Alexandria database"}, "values": {"unscreened_plasma_energy_of_free_electrons_eV": 4.54, "least_unscreened_plasma_energy_over_polarisations_eV": 3.75, "polarisation_of_plasmon_and_onset": "along a", "lowest_plasmon_eV": 15.91, "interband_onset_eV": null, "reflectance_percent": {"450 nm": 49, "550 nm": 65, "633 nm": 67, "650 nm": 68}, "permittivity_at_633_nm": {"ε1": -10, "ε2": 12}, "interband_ε2": {"0.5 eV": 73, "0.75 eV": 55, "1 eV": 44, "1.25 eV": 28, "1.5 eV": 20, "2 eV": 12, "3 eV": 4.0, "5 eV": 6.9}, "plasmonic_quality_−ε1/ε2_at_633_nm": 0.84, "colour_CIELAB": {"L*": 84, "a*": -4, "b*": 13, "C*": 14}, "sunlight_absorbed_by_an_opaque_piece_percent": 33, "daylight_through_a_10_nm_film_percent": 38, "width_of_hyperbolic_range_eV": 0.0, "absorption_of_a_small_sphere_in_water_um2_per_um3": {"400 to 700 nm": 34, "700 to 1350 nm": 4.4}, "mean_interband_ε2_from_800_to_2500_nm": 43}, "ground_state": {"method": "r²SCAN", "program": "dft", "energy_above_hull_meV_per_atom": 64, "magnetic_order": "none"}, "notes_on_the_results": {"notes": ["The free electrons' plasma energy is 4.54 eV (5.1 along a, 4.7 along b and 3.7 along c). The plasmon is given for light polarised along a, where the crystal conducts best. That polarisation's ε₁ first rises through zero at 3.55 eV, but with an ε₂ of 4.9 that is too damped to count as a plasmon. With such a loss a zero counts only if its width is under a fifth of its energy, and this one's width is 1.77 eV. The lowest zero that is sharp, or has little loss, is the plasmon at 15.91 eV. By axis, the lowest plasmons are: none under 8 eV (a zero at 3.55 eV is too damped) along a, none under 8 eV (a zero at 3.04 eV is too damped) along b and 2.97 eV (a zero at 0.73 eV is too damped) along c.", "Up to 8 eV, the mean ε₂ of the transitions between bands has a local peak of 8.4 at 3.9 eV. For light polarised along a, the ε₂ of the transitions between bands is already over 1 at 0.3 eV, the lowest energy that is looked at, so no onset is given. A clear window, in which it stays under 1 just above the plasmon, is looked for only where the plasmon lies under 5 eV.", "At 633 nm, depending on the polarisation, it reflects 72% along a, 63% along b and 64% along c, a contrast of 9 points.", "Between 0.5 and 5 eV, a small sphere of it in water absorbs with its most prominent peak at 2.77 eV, where its cross-section for each volume is 60 μm² per μm³ and ε is −4.3 + 4.3i for the polarisation that absorbs most. The sphere's plasmon needs ε₁ near −3.5 and a small ε₂.", "From 4.61 eV to 7.93 eV, ε₁ is negative for one polarisation and positive for another, and that is the widest of several such stretches. But to count as hyperbolic it has to be larger in size than ε₂ in both, and no such range is 0.05 eV wide. Within that stretch it comes nearest at 6.48 eV, where ε is 1.3 + 4.6i along a, −0.55 + 5.3i along b and −1.2 + 4.5i along c."]}, "run_times": {"this_property": ["r²SCAN single point with independent-particle optics (8 atoms, 300 k-points, 75-point k-mesh for the optics, 133 bands, k·p interpolation between the k-points): 73 s on 4 vCPUs (AMD EPYC)."]}}